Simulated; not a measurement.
{"material": "amorphous Mg₄₂Al₃₃Si₂₅ oxide", "family": "silicate, aluminate and oxynitride glasses", "design": {"Al": 33, "Mg": 42, "Sr": 0, "La": 0, "Y": 0, "Sc": 0, "Ta": 0, "Ti": 0, "nitrogen": 0}, "nominal_atomic_percent": {"Mg": 17.39, "Al": 13.66, "Si": 10.35, "O": 58.59}, "method": "A learned potential (a NEP fitted to r²SCAN) cooled 16 melts of about 397 atoms from 3618 K at 7 K/ps in LAMMPS. Anions were kept from pairing in the melts, and any percentage of N in the name is of the anions. The densities and neighbours are the potential's, at 300 K, over the 16 that stayed amorphous. The mean coordination counts the anions around a cation, which lie within 2.4 Å of Al, 2.7 Å of Mg and 2.1 Å of Si. The neighbours are counted in the same way. The rest are means over small cells, which the potential quenched faster. r²SCAN in the DFT code relaxed the atoms without spin, in a cell whose volume the potential had set, and HSE06 was run on the result. A gap lies between a cell's highest filled and lowest empty levels at Γ, so tail and defect states count. The formation energy is from the elements' crystals and O₂ and N₂ molecules, with no correction. The quench is many orders of magnitude faster than any real melt's, and the glass has no hydrogen or pores, so a deposited film may be denser or lighter. This composition may crystallise or unmix when it is really melted.", "check_against_measurements": {"summary": "This method's density was compared with 56 measurements on bulk silicate, aluminate and oxynitride glasses, of which 23 were new after the potential's last refit. It was 4% low on average and 11% low at worst, in the only glass with Ta, and a change between two glasses was off by 3.7% (root mean square). Only one glass had Ti, and every one with nitrogen also had Mg, Sr, Sc, Y or La. The number density is the same quantity over the known mean mass, so it has the same errors. No deposited film was compared, and nor was any gap, formation energy or coordination number.", "properties": {"density": {"bar": "met", "least_change_taken_as_resolved": "8%"}, "number density": {"bar": "met", "least_change_taken_as_resolved": "8%"}}}, "density_g_per_cm3": {"mean": 2.754, "standard_error": 0.011}, "atoms_per_nm3": {"mean": 82.123, "standard_error": 0.323}, "mean_coordination": {"mean": 4.413, "standard_error": 0.014}, "formation_energy_ev_per_atom": {"mean": -2.986, "standard_error": 0.007}, "r2scan_gap_ev": {"mean": 3.965, "standard_error": 0.134}, "hse06_gap_ev": {"mean": 5.028, "standard_error": 0.143}, "each_glass_density_g_per_cm3": [2.809, 2.771, 2.722, 2.742, 2.733, 2.792, 2.704, 2.727, 2.797, 2.711, 2.664, 2.783, 2.767, 2.798, 2.812, 2.734], "neighbours": {"Al": {"O": {"number": 4.197, "distance_angstrom": 1.796}}, "Mg": {"O": {"number": 4.828, "distance_angstrom": 2.091}}, "Si": {"O": {"number": 4.0, "distance_angstrom": 1.635}}}, "small_cells": {"asked": 6, "relaxed": 6, "with_hse06": 6, "whose_relaxation_ended_early": 0, "with_crystalline_order": 0}, "run_times": ["a learned potential's quench at 7 K/ps in LAMMPS, 4 melts to a run, 4 runs (396 atoms): 4,157 to 4,223 s each on 4 vCPUs (AMD EPYC).", "a learned potential's quench of 6 small cells in LAMMPS (77 atoms): 293 s on 4 vCPUs (AMD EPYC).", "r²SCAN relaxation, 6 runs (77 to 82 atoms): 19 to 40 s each on 16 vCPUs (Intel Xeon).", "r²SCAN single point, 6 runs (77 to 82 atoms): 8 to 19 s each on 16 vCPUs (Intel Xeon).", "HSE06 single point, 6 runs (77 to 82 atoms): 20 to 64 s each on 16 vCPUs (Intel Xeon)."]}